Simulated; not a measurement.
{"step": "SiBr2* → SiBr* + Br*", "face": "tetragonal MoSi₂(110)", "about": "Part of a network of reactions for the thermal atomic layer deposition of MoSi2 on itself. The slab was cut from the crystal at rev-vdW-DF2's lattice (a = 3.215, c = 7.867 Å), and is 6.8 Å thick, with its lowest 50% of atoms held and Mo and Si outermost. In rev-vdW-DF2 its surface energy is 8% above that of the lowest face that was tried, (112), at chemical potentials midway between those of the film's equilibria with its two neighbouring solids. In rev-vdW-DF2's tests of this slab with Cl, CO and an adatom, a finer k-mesh than the energies' moved an energy of adsorption by up to 0.005 eV (0.2%), a wider cell (where the site was the same) by 0.007 eV (0.3%), and more held layers by 0.04 eV (2.1%), where the percentages are of those energies' mean size. The film is taken to be this form of the crystal, though it may grow in another, or be amorphous.", "method": "Plane-wave PAW DFT in our DFT code. rev-vdW-DF2 made the structures and vibrations, from starts that learned potentials proposed, and r²SCAN+rVV10, optB88-vdW and RPBE are single points on those structures. optB88-vdW is close kin to rev-vdW-DF2, so their agreement shows little, and RPBE has no dispersion, so it binds large fragments too weakly. A star marks what is adsorbed. Each fragment is alone in its cell on a clean face, where a film that grows is crowded and rough. Energies are electronic, with no zero-point energy unless they say so. The slab is Mo28Si56, with its lowest 42 atoms held, in a cell of 1.25 nm² by 25 Å, with a dipole correction. Its k-mesh is 2×2 shifted for structures and 3×3 for energies, which are extrapolated from a Gaussian smearing of 0.2 eV. Each energy had a search for lower electronic states. rev-vdW-DF2's also tested for a magnet, and the other methods have spin only where it found one. Wavenumbers are with the slab held still, so by the reduced mass the stretch of a bond to one of its atoms is too low, by up to about half where that atom is much the lighter. Reactants and products are each at their lowest found, and apart, from runs that aren't among those timed here. Free molecules and solids were relaxed in rev-vdW-DF2 too, in cells and meshes of their own, and each method has one cutoff for them and the slab. Atoms count as bonded within 1.22 times the sum of their covalent radii plus 0.1 Å, and hollows of different stacking aren't told apart.", "search": "The learned potential PET-MAD began 18 scans and 40 guesses with the bonds half made, and refined the lowest, which it also tried at 24 other places. Another learned potential climbed from 32 copies of the lowest tops. A second search began from a low pose of SiBr2* that DFT had relaxed. DFT tried 5 of the lowest paths, and a lower one may exist. Moves between sites and conformers are taken to be faster than the step. One calculator jumped between all these structures, which is the likely cause of any warning on its trajectory's energy.", "known_errors": ["Against 15 barriers of small molecules on Ru, Rh, Ir and NiAl, derived from measurements (three are those of functionals that match molecular beams, one of them RPBE), the mean absolute error was 0.41 eV (46% of the mean size) in rev-vdW-DF2, 0.50 (55%) in r²SCAN+rVV10, 0.35 (39%) in optB88-vdW and 0.16 (18%) in RPBE. On average rev-vdW-DF2 put the 7 from the gas 0.56 eV (77%) too low, the 5 splittings on the surface 0.29 eV (31%) too low and the 3 recombinations 0.28 eV (22%) too high. In rev-vdW-DF2, 29 differences between them of over 0.2 eV (0.87 on average) were 58% off, and 86% had the right sign. So rev-vdW-DF2 missed our pass mark (0.2 eV and 25%, with differences under 50% off and 85% right in sign). RPBE met it. Trends between faces are barely tested. No measured case had a halogen, a precursor or a large ligand, or was on Mo or a silicide.", "A random 162 steps were searched again on PET-MAD alone, about three times as hard and from another seed. In rev-vdW-DF2 its top was over 0.1 eV lower (about 14% of a typical barrier) in 24, and that much higher in 11. Only 10 of the lower ones were converged saddles that lead to the products, and those were at most 0.5 eV lower.", "As a test of the program alone, VASP made r²SCAN+rVV10 single points on the same structures for 1099 steps of smaller fragments without spin. Its barriers differed from our DFT code's by a mean 0.004 eV (0.6% of their mean size), and by at most 0.03."], "outcome": "The top is a saddle that was converged on DFT's forces, with a negative curvature along its mode. DFT relaxations from its two sides gave the structures before and after it. Those could stop at 0.05 eV/Å, so either may be a shelf and no true minimum.", "top_above_the_reactants_eV": {"rev-vdW-DF2": 0.4, "r²SCAN+rVV10": 0.38, "optB88-vdW": 0.41, "RPBE": 0.4, "range": "0.03 eV, 8% of their mean size (0.03 eV without RPBE)"}, "top_above_the_free_molecule_eV": {"rev-vdW-DF2": -2.66, "r²SCAN+rVV10": -2.83, "optB88-vdW": -2.59, "RPBE": -1.56, "range": "1.27 eV, 53% of their mean size (0.24 eV without RPBE)", "signs": "agree"}, "reaction_energy_eV": {"rev-vdW-DF2": -0.07, "r²SCAN+rVV10": -0.16, "optB88-vdW": -0.09, "RPBE": -0.14, "range": "0.09 eV, 78% of their mean size (0.09 eV without RPBE)", "signs": "agree"}, "rates": {"about": "By transition-state theory, at kT/h over the highest in free energy of the top and the two sides, with no tunnelling, diffusion or count of equivalent paths. Where two fragments meet, a constant is per site, and is to be multiplied by both coverages. The adsorbate's atoms vibrate harmonically on a rigid slab, with imaginary modes and those under 50 cm⁻¹ raised to that, which understates the entropy of what is loosely bound.", "°C": [200, 300, 400], "forward": {"rev-vdW-DF2_zero_point_change_to_the_top_eV": -0.01, "rev-vdW-DF2_prefactor_over_the_top_at_300_°C_per_s": "4.4e+12", "log10_rate_constant_per_s": {"rev-vdW-DF2": [8.4, 9.2, 9.7], "r²SCAN+rVV10": [8.7, 9.4, 9.9], "optB88-vdW": [8.3, 9.1, 9.6], "RPBE": [8.5, 9.2, 9.7], "range": [0.4, 0.3, 0.3], "range_without_RPBE": [0.4, 0.3, 0.3]}}, "backward": {"rev-vdW-DF2_zero_point_change_to_the_top_eV": -0.01, "rev-vdW-DF2_prefactor_over_the_top_at_300_°C_per_s": "2.3e+12", "log10_rate_constant_per_s": {"rev-vdW-DF2": [7.4, 8.3, 8.9], "r²SCAN+rVV10": [6.7, 7.7, 8.4], "optB88-vdW": [7.1, 8.0, 8.7], "RPBE": [6.7, 7.7, 8.4], "range": [0.7, 0.6, 0.5], "range_without_RPBE": [0.7, 0.6, 0.5]}}, "from_the_gas": {"about": "Of an ideal gas that is trapped at every collision, and then either leaves or takes this step, on 15 sites a nm².", "collisions_per_site_and_s_at_10_Pa": [5900.0, 5400.0, 4900.0], "log10_chance_per_collision": {"rev-vdW-DF2": [0.0, 0.0, 0.0], "r²SCAN+rVV10": [0.0, 0.0, 0.0], "optB88-vdW": [0.0, 0.0, 0.0], "RPBE": [0.0, 0.0, 0.0], "range": [0.0, 0.0, 0.0], "range_without_RPBE": [0.0, 0.0, 0.0]}}}, "in_rev-vdW-DF2": {"apart": {"SiBr2*": "Br to 1 Mo (×2); Si to 2 Mo and 2 Si", "Br*": "Br to 1 Mo", "SiBr*": "Si to 2 Mo and 2 Si; Br to 1 Mo"}, "along_the_path": {"before": {"eV_against_the_top_on_the_structures_mesh": -0.45, "parting_Si2–Br3_Å": 2.63, "bonded": "Br to 1 Mo (×2); Si to 2 Mo and 2 Si"}, "top": {"eV_against_the_top_on_the_structures_mesh": 0.0, "parting_Si2–Br3_Å": 4.34, "bonded": "Br to 1 Mo; Si to 2 Mo and 2 Si; Br to 1 Mo and 2 Si"}, "after": {"eV_against_the_top_on_the_structures_mesh": -0.49, "parting_Si2–Br3_Å": 6.07, "bonded": "Br to 1 Mo (×2); Si to 2 Mo and 2 Si"}}, "at_the_top": {"bonds_to_the_slab_Å": {"Br1–Mo(s)": [2.63], "Si2–Si(s)": [2.34, 2.34], "Si2–Mo(s)": [3.03, 3.16], "Br3–Si(s)": [2.7, 2.7], "Br3–Mo(s)": [2.98]}, "own_bonds_Å": {"Br1–Si2": 2.71}, "bader_charge_e": -0.71, "bader_charges_e": {"Br1": -0.49, "Si2": 0.25, "Br3": -0.47}, "work_function_eV": {"clean": 4.45, "with_it": 4.89}, "d_band_centre_of_the_bonded_atoms_when_clean_eV": -0.11, "largest_move_of_a_slab_atom_Å": 0.2, "wavenumbers_cm-1": "33i 29 32 56 117 126 155 235 311", "structure_Å": "Br1 0.00 0.00 2.61; Si2 0.50 2.59 2.00; Br3 1.32 6.85 2.15; Mo(s) 0.08 0.35 0.00; Si(s) 1.88 2.41 0.11; Si(s) -0.84 2.93 0.11; Mo(s) 0.95 4.91 -0.09; Si(s) 2.74 6.80 -0.15; Si(s) -0.01 7.33 -0.15"}}, "notes": ["No barrier was sought between the gas and its adsorbed state."], "run_times": ["a search for a fragment's poses with the learned potential PET-MAD (87 atoms): 372 s on 16 vCPUs (AMD EPYC).", "a search for a step's saddles with the learned potential PET-MAD, 2 runs (87 atoms): 522 to 760 s each on 16 vCPUs (AMD EPYC).", "rev-vdW-DF2 search for a saddle and its ends in our DFT code, with the learned potential PET-MAD choosing the steps, 3 runs (87 atoms): 537 to 1,530 s each on 16 vCPUs (AMD EPYC, Intel Xeon).", "rev-vdW-DF2 relaxation of a slab in our DFT code (84 atoms): 23 s on 16 vCPUs (AMD EPYC).", "rev-vdW-DF2 single point on a slab in our DFT code, with a search for lower electronic states, 3 runs (84 to 87 atoms): 23 to 438 s each on 16 vCPUs (AMD EPYC, Intel Xeon).", "r²SCAN+rVV10 single point on a slab in our DFT code, with a search for lower electronic states, 2 runs (84 to 87 atoms): 89 to 105 s each on 16 vCPUs (AMD EPYC).", "optB88-vdW single point on a slab in our DFT code, with a search for lower electronic states, 2 runs (84 to 87 atoms): 34 to 37 s each on 16 vCPUs (AMD EPYC).", "RPBE single point on a slab in our DFT code, with a search for lower electronic states, 2 runs (84 to 87 atoms): 37 to 38 s each on 16 vCPUs (AMD EPYC).", "searches for saddles and their ends with a learned potential, and not DFT (87 atoms): 31 s on one shared H100.", "rev-vdW-DF2 force constants of an adsorbate by finite differences in our DFT code (87 atoms): 185 s on 16 vCPUs (AMD EPYC)."]}